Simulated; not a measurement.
{"material": "amorphous Sr₀.₇Hf₀.₃O₁.₃ on InGaSb₂", "family": "amorphous insulators on silicon, germanium and other cubic channels", "design": {"channel": "InGaSb2", "host": "Sr", "guest": "Hf", "share": 0.3, "nitrogen": 0}, "what": "one periodic stack of amorphous Sr₀.₇Hf₀.₃O₁.₃ and InGaSb₂(001), with two interfaces", "formula": "Ga24Hf21In24Sr49O103Sb40", "method": "A stack is periodic, with two abrupt interfaces on InGaSb₂(001), and has no native oxide, interlayer, hydrogen or fixed charge. Both of the channel's faces end in Ga and In. The insulator has just enough extra anions to take the electrons of the faces' cut bonds. The channel is an unstrained, ordered cell of eight atoms, and not a random alloy. The insulator was melted and quenched between the faces by the learned potential PET-MAD, with every mass set to 25 u, under restraints that keep the channel whole, its back bonds free of anions, the anions apart and the film unpolarised. Then r²SCAN relaxed it for up to about eight steps at one k-point, with the channel's inner planes held, and lined up the two sides by the potentials at their atoms. The insulator's edges are medians over 6 cells of the glass alone, which PET-MAD quenched and r²SCAN relaxed. They are from PBE0 with 1/ε∞ of exact exchange, in one snapshot of PET-MAD's zero-point and 300 K vibrations. The channel's edges are HSE06's at r²SCAN's lattice, with the valence edge raised as spin–orbit coupling raises r²SCAN's. The code is our DFT code, but for the channel's lattice and spin–orbit shift and the glass's ε∞, which are VASP's.", "check_against_measurements": {"summary": "This method failed its check, against internal photoemission from one group on 12 channels and photoemission from seven groups on silicon. Between channels, a change in the insulator's conduction edge over the channel's valence edge was 0.68 eV off (root mean square), where 0.5 was allowed and predicting no change gives 0.70. A change of insulator was 0.69 eV off for electrons, against 0.64, and 0.87 for holes, against 0.92. Without silica, both were about twice as far off as predicting no change. Against internal photoemission, the conduction edges of insulators other than silica lay 0.5 eV too low on silicon, on average, and 0.5 eV too high on germanium. Barriers for holes were 0.7 eV too high on average, and Al₂O₃'s and HfO₂'s on silicon 0.9 to 2.3 eV too high. Nine of the alloy channels weren't compared, SiGe among them. The channel's gap, which the barrier for electrons subtracts, is unchecked, as are the density, the permittivity and the bonds.", "properties": {}}, "caveats": ["The potential feels no long-range field, and it sets where the ions near the interface end up, and so the interface's dipole. Melting eight pairs again in r²SCAN moved their mean barriers by up to 0.7 eV, and the standard errors leave that out.", "A stack has a gap if r²SCAN gives it over 0.3 eV at its one k-point. The others are averaged in, and the mean is unsound if they are the majority.", "By our own rule, a cell is partly crystallised if its cations' strongest Bragg peak is over half a perfect crystal's. Glassy ones have 0.15 to 0.4 of it, and some lie between.", "The hybrid's gaps of these glasses can miss those of real films by about 2 eV either way. Silica's is 9.9 eV against a measured 8.9 (Afanas'ev and Stesmans, 2000)."], "caution": "Some of these results are doubtful; see the notes after them.", "this_stack": {"electron_barrier_ev": 2.381, "hole_barrier_ev": 2.821, "r2scan_gap_at_one_k_point_ev": 0.912}, "mean_of_all_stacks": {"electron_barrier_ev": 2.58, "hole_barrier_ev": 2.623, "percent_with_a_gap": 90.0}, "partly_crystallised": false, "strongest_bragg_peak_of_the_cations": 0.262, "mean_atom_of_the_channel_faces": {"bonds_to_insulator_anions": 2.062, "bonds_to_insulator_cations": 0.0, "bonds_along_the_face": 0.0, "share_with_under_four_bonds": 0.0}, "largest_force_left_ev_angstrom": 0.143, "quench_ps": 13.8, "structure_from_learned_potential": {"lattice_angstrom": [[12.697, 0.0, 0.0], [0.0, 12.697, 0.0], [0.0, 0.0, 37.326]], "sites_fractional": [["Ga", 0.0464, 0.0179, 0.4199], ["In", 0.2434, 0.2296, 0.4239], ["Ga", 0.9875, 0.4654, 0.4303], ["In", 0.2635, 0.7703, 0.4273], ["Ga", 0.4613, 0.9757, 0.4304], ["In", 0.7965, 0.2474, 0.4417], ["Ga", 0.5341, 0.5164, 0.4217], ["In", 0.7392, 0.741, 0.4268], ["Sb", 0.1147, 0.3682, 0.3832], ["Sb", 0.3899, 0.1212, 0.3827], ["Sb", 0.1299, 0.8718, 0.379], ["Sb", 0.3884, 0.6289, 0.3831], ["Sb", 0.6345, 0.3608, 0.3869], ["Sb", 0.8891, 0.1247, 0.3863], ["Sb", 0.6112, 0.8792, 0.3864], ["Sb", 0.8946, 0.6246, 0.3891], ["Ga", 0.9976, 0.2486, 0.3401], ["In", 0.2566, 0.0051, 0.3386], ["Ga", 0.9997, 0.7472, 0.3411], ["In", 0.2514, 0.5017, 0.3415], ["Ga", 0.5089, 0.257, 0.3415], ["In", 0.7496, 0.0006, 0.3424], ["Ga", 0.5022, 0.7525, 0.3405], ["In", 0.7509, 0.5004, 0.3435], ["Sb", 0.1164, 0.125, 0.2977], ["Sb", 0.3836, 0.375, 0.2977], ["Sb", 0.1164, 0.625, 0.2977], ["Sb", 0.3836, 0.875, 0.2977], ["Sb", 0.6164, 0.125, 0.2977], ["Sb", 0.8836, 0.375, 0.2977], ["Sb", 0.6164, 0.625, 0.2977], ["Sb", 0.8836, 0.875, 0.2977], ["Ga", 0.0, 0.0, 0.2551], ["In", 0.25, 0.25, 0.2551], ["Ga", 0.0, 0.5, 0.2551], ["In", 0.25, 0.75, 0.2551], ["Ga", 0.5, 0.0, 0.2551], ["In", 0.75, 0.25, 0.2551], ["Ga", 0.5, 0.5, 0.2551], ["In", 0.75, 0.75, 0.2551], ["Sb", 0.1164, 0.375, 0.2126], ["Sb", 0.3836, 0.125, 0.2126], ["Sb", 0.1164, 0.875, 0.2126], ["Sb", 0.3836, 0.625, 0.2126], ["Sb", 0.6164, 0.375, 0.2126], ["Sb", 0.8836, 0.125, 0.2126], ["Sb", 0.6164, 0.875, 0.2126], ["Sb", 0.8836, 0.625, 0.2126], ["Ga", 0.0, 0.25, 0.1701], ["In", 0.25, 0.0, 0.1701], ["Ga", 0.0, 0.75, 0.1701], ["In", 0.25, 0.5, 0.1701], ["Ga", 0.5, 0.25, 0.1701], ["In", 0.75, 0.0, 0.1701], ["Ga", 0.5, 0.75, 0.1701], ["In", 0.75, 0.5, 0.1701], ["Sb", 0.1164, 0.125, 0.1276], ["Sb", 0.3836, 0.375, 0.1276], ["Sb", 0.1164, 0.625, 0.1276], ["Sb", 0.3836, 0.875, 0.1276], ["Sb", 0.6164, 0.125, 0.1276], ["Sb", 0.8836, 0.375, 0.1276], ["Sb", 0.6164, 0.625, 0.1276], ["Sb", 0.8836, 0.875, 0.1276], ["Ga", 0.0019, 0.9997, 0.084], ["In", 0.2485, 0.2513, 0.0837], ["Ga", 0.9985, 0.5004, 0.0861], ["In", 0.2447, 0.7564, 0.0837], ["Ga", 0.4968, 0.0037, 0.0872], ["In", 0.743, 0.2588, 0.0833], ["Ga", 0.4995, 0.5015, 0.0842], ["In", 0.742, 0.7583, 0.0844], ["Sb", 0.1066, 0.3747, 0.0424], ["Sb", 0.393, 0.1276, 0.0421], ["Sb", 0.1191, 0.8838, 0.0375], ["Sb", 0.3839, 0.632, 0.042], ["Sb", 0.6089, 0.3826, 0.0378], ["Sb", 0.8842, 0.1315, 0.0431], ["Sb", 0.606, 0.8884, 0.0419], ["Sb", 0.8826, 0.631, 0.0445], ["Ga", 0.9724, 0.2667, 0.9969], ["In", 0.2897, 0.9879, 0.9962], ["Ga", 0.0081, 0.7342, 0.9995], ["In", 0.2199, 0.5315, 0.0066], ["Ga", 0.5158, 0.2332, 0.9944], ["In", 0.7154, 0.0491, 0.0043], ["Ga", 0.4721, 0.7791, 0.9996], ["In", 0.7726, 0.4908, 0.0007], ["Sr", 0.1186, 0.0396, 0.6459], ["O", 0.7885, 0.9746, 0.9614], ["O", 0.1415, 0.1107, 0.4441], ["O", 0.5923, 0.5175, 0.5842], ["Sr", 0.0315, 0.2585, 0.8821], ["O", 0.5006, 0.1326, 0.6209], ["O", 0.6767, 0.0553, 0.6747], ["O", 0.9079, 0.4363, 0.8181], ["Sr", 0.3709, 0.997, 0.6255], ["Hf", 0.4653, 0.23, 0.5809], ["Hf", 0.4271, 0.9699, 0.5201], ["O", 0.0658, 0.6677, 0.7977], ["Sr", 0.7489, 0.753, 0.9578], ["O", 0.3582, 0.4241, 0.6863], ["Sr", 0.7948, 0.503, 0.8731], ["O", 0.4759, 0.1009, 0.5448], ["O", 0.9949, 0.8528, 0.8314], ["Sr", 0.4848, 0.2362, 0.481], ["O", 0.2957, 0.9721, 0.7639], ["Hf", 0.1876, 0.4968, 0.5662], ["Sr", 0.8939, 0.268, 0.6224], ["O", 0.9991, 0.1126, 0.6892], ["Hf", 0.1732, 0.2116, 0.5695], ["Sr", 0.0318, 0.6462, 0.733], ["O", 0.7839, 0.8402, 0.8071], ["Sr", 0.6663, 0.6285, 0.6259], ["Hf", 0.2609, 0.5276, 0.9104], ["O", 0.8448, 0.6415, 0.5246], ["O", 0.3841, 0.4631, 0.8832], ["Sr", 0.2701, 0.4889, 0.4665], ["O", 0.6382, 0.5348, 0.6843], ["Sr", 0.7178, 0.1937, 0.7469], ["Sr", 0.0042, 0.3122, 0.5], ["O", 0.1425, 0.1838, 0.5187], ["Sr", 0.9937, 0.795, 0.8902], ["Sr", 0.9074, 0.5207, 0.5674], ["Hf", 0.8325, 0.0582, 0.6785], ["Sr", 0.5052, 0.4711, 0.7212], ["O", 0.3171, 0.284, 0.5786], ["Hf", 0.9616, 0.254, 0.7112], ["O", 0.5603, 0.7285, 0.9653], ["O", 0.6539, 0.5476, 0.8272], ["Sr", 0.4154, 0.0127, 0.8188], ["O", 0.1203, 0.9157, 0.7052], ["Sr", 0.1734, 0.4711, 0.6692], ["Hf", 0.9692, 0.3077, 0.796], ["O", 0.8083, 0.0241, 0.5518], ["O", 0.1567, 0.4121, 0.8908], ["Hf", 0.9871, 0.9658, 0.7315], ["O", 0.5529, 0.8751, 0.8193], ["O", 0.9074, 0.2013, 0.8274], ["O", 0.6741, 0.7638, 0.5754], ["O", 0.8781, 0.3919, 0.4518], ["O", 0.4661, 0.6858, 0.6118], ["O", 0.526, 0.2798, 0.7332], ["O", 0.9543, 0.7911, 0.9584], ["O", 0.4696, 0.5032, 0.466], ["Sr", 0.4309, 0.4887, 0.626], ["O", 0.9016, 0.9901, 0.8931], ["Sr", 0.5576, 0.9123, 0.6861], ["Sr", 0.2076, 0.7603, 0.9454], ["Sr", 0.5267, 0.5499, 0.9427], ["O", 0.4363, 0.2594, 0.9556], ["Hf", 0.5145, 0.8038, 0.5817], ["Sr", 0.6743, 0.0368, 0.6021], ["O", 0.6686, 0.2852, 0.4733], ["O", 0.8772, 0.3708, 0.9833], ["O", 0.03, 0.9508, 0.4639], ["Sr", 0.0188, 0.0063, 0.9497], ["O", 0.3686, 0.855, 0.9755], ["O", 0.8137, 0.2293, 0.6837], ["Hf", 0.2732, 0.9483, 0.7129], ["O", 0.7832, 0.3902, 0.5424], ["O", 0.7155, 0.2333, 0.5984], ["Sr", 0.7619, 0.478, 0.78], ["Sr", 0.4953, 0.1637, 0.902], ["O", 0.8564, 0.0637, 0.7358], ["O", 0.2248, 0.0589, 0.9524], ["O", 0.6375, 0.6143, 0.4372], ["Hf", 0.7574, 0.9888, 0.9104], ["O", 0.5326, 0.3386, 0.6148], ["O", 0.0505, 0.0149, 0.7767], ["O", 0.1063, 0.6343, 0.9849], ["O", 0.4871, 0.0403, 0.4736], ["O", 0.3473, 0.2308, 0.7792], ["O", 0.1067, 0.3176, 0.8225], ["O", 0.7311, 0.5495, 0.951], ["O", 0.2263, 0.0815, 0.592], ["Sr", 0.0475, 0.6612, 0.4941], ["Hf", 0.1341, 0.0408, 0.4951], ["O", 0.4537, 0.4212, 0.812], ["Sr", 0.06, 0.5304, 0.8436], ["Sr", 0.1816, 0.1408, 0.7891], ["Sr", 0.302, 0.7222, 0.6523], ["O", 0.8508, 0.6397, 0.766], ["Hf", 0.5348, 0.4878, 0.856], ["O", 0.2408, 0.1813, 0.8896], ["Hf", 0.6655, 0.9199, 0.7874], ["Sr", 0.6147, 0.235, 0.6598], ["O", 0.2312, 0.4554, 0.9575], ["O", 0.2972, 0.5049, 0.5307], ["O", 0.2915, 0.0793, 0.6859], ["Hf", 0.7176, 0.7285, 0.5247], ["Sr", 0.2405, 0.2537, 0.9499], ["O", 0.6235, 0.3912, 0.8855], ["Sr", 0.4835, 0.4942, 0.5312], ["O", 0.1435, 0.9087, 0.9089], ["O", 0.2463, 0.528, 0.6136], ["Sr", 0.8614, 0.9794, 0.4907], ["O", 0.8753, 0.1723, 0.4858], ["O", 0.2665, 0.9751, 0.5106], ["O", 0.0364, 0.22, 0.956], ["O", 0.3494, 0.6466, 0.9307], ["O", 0.8987, 0.6519, 0.6798], ["Hf", 0.4956, 0.2852, 0.7913], ["O", 0.0021, 0.3644, 0.677], ["O", 0.3806, 0.8568, 0.6924], ["O", 0.2211, 0.6826, 0.4699], ["O", 0.4011, 0.9883, 0.8929], ["O", 0.8589, 0.0694, 0.6253], ["Hf", 0.6746, 0.3851, 0.584], ["O", 0.689, 0.126, 0.8998], ["O", 0.6997, 0.0674, 0.798], ["O", 0.6534, 0.315, 0.7922], ["O", 0.138, 0.6274, 0.8994], ["O", 0.0801, 0.6018, 0.5548], ["O", 0.2323, 0.0053, 0.8399], ["O", 0.6476, 0.8721, 0.7382], ["Sr", 0.7509, 0.3038, 0.9347], ["Sr", 0.7083, 0.2142, 0.8413], ["Sr", 0.1537, 0.8664, 0.8009], ["O", 0.0954, 0.3657, 0.566], ["O", 0.3886, 0.8616, 0.4483], ["O", 0.7497, 0.8113, 0.4791], ["O", 0.5457, 0.6257, 0.8842], ["Sr", 0.288, 0.3279, 0.8471], ["Hf", 0.945, 0.0289, 0.5791], ["Sr", 0.6693, 0.7322, 0.848], ["Sr", 0.347, 0.2455, 0.7139], ["O", 0.8835, 0.665, 0.853], ["O", 0.5287, 0.8436, 0.5241], ["Sr", 0.4956, 0.7141, 0.4722], ["O", 0.5564, 0.3137, 0.5443], ["O", 0.7906, 0.4519, 0.6167], ["O", 0.686, 0.8507, 0.9031], ["O", 0.0363, 0.9914, 0.5342], ["Sr", 0.7992, 0.7634, 0.72], ["Sr", 0.1853, 0.8926, 0.5705], ["Sr", 0.7232, 0.4755, 0.483], ["O", 0.9586, 0.8248, 0.7534], ["O", 0.028, 0.1637, 0.591], ["Sr", 0.0273, 0.7867, 0.6549], ["O", 0.4999, 0.1915, 0.8352], ["Sr", 0.9021, 0.0094, 0.8193], ["Sr", 0.4762, 0.8042, 0.9116], ["O", 0.6157, 0.6243, 0.5127], ["O", 0.1542, 0.6474, 0.6848], ["O", 0.5502, 0.8987, 0.6208], ["O", 0.0629, 0.2531, 0.7523], ["Sr", 0.0222, 0.4687, 0.9421], ["Hf", 0.9205, 0.7341, 0.8046], ["Sr", 0.7307, 0.2033, 0.5281], ["O", 0.9004, 0.3795, 0.9028], ["O", 0.2149, 0.8702, 0.6335], ["Sr", 0.827, 0.4821, 0.6803], ["O", 0.0651, 0.4852, 0.4718], ["O", 0.8919, 0.9113, 0.6862], ["O", 0.0116, 0.9138, 0.6045], ["O", 0.8673, 0.3286, 0.7496], ["Hf", 0.2486, 0.0218, 0.893], ["O", 0.3143, 0.3019, 0.465], ["O", 0.6421, 0.1755, 0.9793], ["O", 0.3836, 0.8932, 0.5691]]}, "structure_after_r2scan": {"lattice_angstrom": [[12.697, 0.0, 0.0], [0.0, 12.697, 0.0], [0.0, 0.0, 37.326]], "sites_fractional": [["Ga", 0.045, 0.0192, 0.4162], ["In", 0.2413, 0.2322, 0.4209], ["Ga", 0.9818, 0.4579, 0.4336], ["In", 0.2579, 0.7649, 0.4289], ["Ga", 0.4586, 0.9713, 0.4274], ["In", 0.7884, 0.2421, 0.4399], ["Ga", 0.5261, 0.5124, 0.4235], ["In", 0.7366, 0.7312, 0.4258], ["Sb", 0.1078, 0.3689, 0.3831], ["Sb", 0.3885, 0.1202, 0.3809], ["Sb", 0.1286, 0.867, 0.3786], ["Sb", 0.3849, 0.6261, 0.3838], ["Sb", 0.6277, 0.3589, 0.3869], ["Sb", 0.8874, 0.1255, 0.3843], ["Sb", 0.6111, 0.8733, 0.3856], ["Sb", 0.8952, 0.6198, 0.389], ["Ga", 0.9963, 0.2482, 0.3392], ["In", 0.2541, 0.002, 0.3385], ["Ga", 0.9979, 0.7452, 0.341], ["In", 0.2486, 0.4993, 0.3421], ["Ga", 0.5064, 0.2547, 0.3409], ["In", 0.7481, 0.9985, 0.3423], ["Ga", 0.4995, 0.7494, 0.3406], ["In", 0.7487, 0.4985, 0.3444], ["Sb", 0.1164, 0.125, 0.2977], ["Sb", 0.3836, 0.375, 0.2977], ["Sb", 0.1164, 0.625, 0.2977], ["Sb", 0.3836, 0.875, 0.2977], ["Sb", 0.6164, 0.125, 0.2977], ["Sb", 0.8836, 0.375, 0.2977], ["Sb", 0.6164, 0.625, 0.2977], ["Sb", 0.8836, 0.875, 0.2977], ["Ga", 0.0, 0.0, 0.2551], ["In", 0.25, 0.25, 0.2551], ["Ga", 0.0, 0.5, 0.2551], ["In", 0.25, 0.75, 0.2551], ["Ga", 0.5, 0.0, 0.2551], ["In", 0.75, 0.25, 0.2551], ["Ga", 0.5, 0.5, 0.2551], ["In", 0.75, 0.75, 0.2551], ["Sb", 0.1164, 0.375, 0.2126], ["Sb", 0.3836, 0.125, 0.2126], ["Sb", 0.1164, 0.875, 0.2126], ["Sb", 0.3836, 0.625, 0.2126], ["Sb", 0.6164, 0.375, 0.2126], ["Sb", 0.8836, 0.125, 0.2126], ["Sb", 0.6164, 0.875, 0.2126], ["Sb", 0.8836, 0.625, 0.2126], ["Ga", 0.0, 0.25, 0.1701], ["In", 0.25, 0.0, 0.1701], ["Ga", 0.0, 0.75, 0.1701], ["In", 0.25, 0.5, 0.1701], ["Ga", 0.5, 0.25, 0.1701], ["In", 0.75, 0.0, 0.1701], ["Ga", 0.5, 0.75, 0.1701], ["In", 0.75, 0.5, 0.1701], ["Sb", 0.1164, 0.125, 0.1276], ["Sb", 0.3836, 0.375, 0.1276], ["Sb", 0.1164, 0.625, 0.1276], ["Sb", 0.3836, 0.875, 0.1276], ["Sb", 0.6164, 0.125, 0.1276], ["Sb", 0.8836, 0.375, 0.1276], ["Sb", 0.6164, 0.625, 0.1276], ["Sb", 0.8836, 0.875, 0.1276], ["Ga", 0.0032, 0.9975, 0.084], ["In", 0.2501, 0.2492, 0.0839], ["Ga", 0.9986, 0.5002, 0.0862], ["In", 0.2473, 0.7532, 0.0841], ["Ga", 0.4972, 0.003, 0.0868], ["In", 0.7454, 0.2563, 0.0835], ["Ga", 0.5003, 0.5001, 0.0842], ["In", 0.7435, 0.7567, 0.0843], ["Sb", 0.1066, 0.3724, 0.043], ["Sb", 0.3904, 0.1235, 0.0414], ["Sb", 0.1188, 0.8773, 0.0376], ["Sb", 0.3842, 0.6283, 0.0417], ["Sb", 0.6102, 0.3784, 0.0375], ["Sb", 0.8848, 0.1275, 0.0428], ["Sb", 0.6064, 0.885, 0.0417], ["Sb", 0.8821, 0.6274, 0.0436], ["Ga", 0.9744, 0.2642, 0.9978], ["In", 0.2877, 0.9791, 0.9964], ["Ga", 0.0104, 0.7268, 0.9984], ["In", 0.2208, 0.5257, 0.0061], ["Ga", 0.5167, 0.2275, 0.9946], ["In", 0.7177, 0.0419, 0.0038], ["Ga", 0.4746, 0.7739, 0.9992], ["In", 0.7738, 0.4858, 0.9995], ["Sr", 0.0862, 0.9903, 0.6471], ["O", 0.7951, 0.9672, 0.9611], ["O", 0.1414, 0.1109, 0.4395], ["O", 0.6138, 0.5156, 0.5868], ["Sr", 0.0354, 0.2475, 0.8821], ["O", 0.5047, 0.1172, 0.6168], ["O", 0.6858, 0.0292, 0.6672], ["O", 0.9142, 0.4239, 0.8174], ["Sr", 0.3513, 0.0072, 0.6222], ["Hf", 0.4742, 0.2197, 0.5784], ["Hf", 0.4273, 0.974, 0.5166], ["O", 0.0693, 0.6535, 0.7971], ["Sr", 0.7516, 0.7457, 0.9583], ["O", 0.3529, 0.407, 0.691], ["Sr", 0.7922, 0.4987, 0.877], ["O", 0.4973, 0.1006, 0.5393], ["O", 0.9915, 0.8376, 0.8293], ["Sr", 0.4781, 0.2402, 0.4814], ["O", 0.3035, 0.9545, 0.7681], ["Hf", 0.1905, 0.4918, 0.5732], ["Sr", 0.8967, 0.2557, 0.6201], ["O", 0.0011, 0.1016, 0.6937], ["Hf", 0.1607, 0.204, 0.5679], ["Sr", 0.0438, 0.639, 0.7336], ["O", 0.7838, 0.8207, 0.8004], ["Sr", 0.6574, 0.6516, 0.6273], ["Hf", 0.2617, 0.5214, 0.9096], ["O", 0.8477, 0.656, 0.5306], ["O", 0.3842, 0.4599, 0.8816], ["Sr", 0.2644, 0.4847, 0.4709], ["O", 0.6076, 0.5156, 0.6791], ["Sr", 0.721, 0.1793, 0.7474], ["Sr", 0.9709, 0.2982, 0.5069], ["O", 0.1386, 0.1867, 0.5152], ["Sr", 0.9986, 0.7802, 0.8887], ["Sr", 0.8921, 0.523, 0.5724], ["Hf", 0.8383, 0.0424, 0.6772], ["Sr", 0.4968, 0.4591, 0.7258], ["O", 0.3205, 0.2358, 0.575], ["Hf", 0.9625, 0.2483, 0.711], ["O", 0.5628, 0.7214, 0.9651], ["O", 0.6573, 0.538, 0.8274], ["Sr", 0.4189, 0.0035, 0.8213], ["O", 0.1374, 0.9205, 0.7079], ["Sr", 0.1709, 0.4495, 0.6678], ["Hf", 0.975, 0.2959, 0.7957], ["O", 0.8051, 0.0068, 0.5494], ["O", 0.1586, 0.4039, 0.8909], ["Hf", 0.995, 0.9556, 0.7315], ["O", 0.5579, 0.8644, 0.8178], ["O", 0.915, 0.1879, 0.8269], ["O", 0.6619, 0.7835, 0.5743], ["O", 0.8681, 0.3861, 0.4521], ["O", 0.4512, 0.6743, 0.5998], ["O", 0.5282, 0.2641, 0.7361], ["O", 0.9596, 0.7857, 0.9571], ["O", 0.4671, 0.5056, 0.4691], ["Sr", 0.4529, 0.4831, 0.6346], ["O", 0.9043, 0.9774, 0.8921], ["Sr", 0.5336, 0.9209, 0.6861], ["Sr", 0.2111, 0.7529, 0.9456], ["Sr", 0.5277, 0.5422, 0.9425], ["O", 0.4394, 0.2548, 0.9553], ["Hf", 0.4981, 0.8059, 0.5786], ["Sr", 0.6719, 0.0078, 0.6008], ["O", 0.6615, 0.2775, 0.4719], ["O", 0.8756, 0.3637, 0.9827], ["O", 0.0285, 0.9538, 0.4598], ["Sr", 0.0178, 0.9885, 0.9498], ["O", 0.3717, 0.85, 0.9748], ["O", 0.8144, 0.2076, 0.6849], ["Hf", 0.2901, 0.9285, 0.717], ["O", 0.7894, 0.3805, 0.542], ["O", 0.7094, 0.215, 0.5952], ["Sr", 0.7688, 0.467, 0.7813], ["Sr", 0.5032, 0.1499, 0.9044], ["O", 0.8454, 0.0221, 0.7338], ["O", 0.2235, 0.0499, 0.9522], ["O", 0.6362, 0.6051, 0.4368], ["Hf", 0.762, 0.9788, 0.9103], ["O", 0.533, 0.3297, 0.6137], ["O", 0.0495, 0.0064, 0.7777], ["O", 0.1074, 0.6268, 0.9833], ["O", 0.4817, 0.0415, 0.4694], ["O", 0.3537, 0.213, 0.7832], ["O", 0.1118, 0.3053, 0.8226], ["O", 0.7381, 0.5452, 0.949], ["O", 0.1757, 0.0747, 0.5963], ["Sr", 0.0427, 0.6518, 0.5007], ["Hf", 0.1331, 0.0448, 0.4912], ["O", 0.4592, 0.4102, 0.8119], ["Sr", 0.0619, 0.5179, 0.8436], ["Sr", 0.1827, 0.1302, 0.7915], ["Sr", 0.2849, 0.7089, 0.6504], ["O", 0.8613, 0.6247, 0.7584], ["Hf", 0.5372, 0.4804, 0.8563], ["O", 0.2381, 0.172, 0.8899], ["Hf", 0.6663, 0.9092, 0.7846], ["Sr", 0.6191, 0.215, 0.6562], ["O", 0.2349, 0.4495, 0.9571], ["O", 0.2906, 0.4936, 0.5347], ["O", 0.357, 0.0462, 0.6908], ["Hf", 0.7163, 0.734, 0.5259], ["Sr", 0.2433, 0.2467, 0.9503], ["O", 0.6246, 0.3875, 0.8871], ["Sr", 0.4804, 0.5127, 0.5394], ["O", 0.1443, 0.8981, 0.9083], ["O", 0.2644, 0.5226, 0.6177], ["Sr", 0.8616, 0.969, 0.4873], ["O", 0.8608, 0.1601, 0.4834], ["O", 0.2669, 0.9832, 0.5069], ["O", 0.0407, 0.2279, 0.956], ["O", 0.3524, 0.6387, 0.9305], ["O", 0.8282, 0.6603, 0.6599], ["Hf", 0.5024, 0.2712, 0.7936], ["O", 0.9957, 0.3573, 0.6761], ["O", 0.3707, 0.8106, 0.6993], ["O", 0.2102, 0.6815, 0.472], ["O", 0.402, 0.9793, 0.8928], ["O", 0.8842, 0.0602, 0.6249], ["Hf", 0.6771, 0.374, 0.5835], ["O", 0.6961, 0.1169, 0.9002], ["O", 0.7056, 0.054, 0.7986], ["O", 0.6597, 0.3028, 0.7931], ["O", 0.1429, 0.6234, 0.8971], ["O", 0.0736, 0.589, 0.5628], ["O", 0.2315, 0.9969, 0.8411], ["O", 0.6409, 0.8682, 0.7348], ["Sr", 0.7525, 0.2927, 0.9352], ["Sr", 0.7177, 0.2038, 0.842], ["Sr", 0.1563, 0.858, 0.8025], ["O", 0.1161, 0.3546, 0.5814], ["O", 0.3876, 0.8564, 0.4456], ["O", 0.7431, 0.8044, 0.4777], ["O", 0.5488, 0.6186, 0.8839], ["Sr", 0.2913, 0.3176, 0.8478], ["Hf", 0.9424, 0.022, 0.5734], ["Sr", 0.6723, 0.7241, 0.847], ["Sr", 0.3525, 0.2257, 0.7174], ["O", 0.8823, 0.652, 0.8496], ["O", 0.5176, 0.8428, 0.5209], ["Sr", 0.5007, 0.7132, 0.471], ["O", 0.5574, 0.3214, 0.5429], ["O", 0.7952, 0.4204, 0.618], ["O", 0.6895, 0.8421, 0.9026], ["O", 0.036, 0.9872, 0.5291], ["Sr", 0.8015, 0.7702, 0.7172], ["Sr", 0.1797, 0.8885, 0.5665], ["Sr", 0.7079, 0.4635, 0.4849], ["O", 0.9705, 0.8105, 0.7511], ["O", 0.9925, 0.177, 0.5703], ["Sr", 0.9901, 0.749, 0.6412], ["O", 0.5099, 0.1809, 0.838], ["Sr", 0.9007, 0.9967, 0.8189], ["Sr", 0.4785, 0.7941, 0.9114], ["O", 0.6194, 0.6251, 0.5143], ["O", 0.117, 0.6293, 0.6753], ["O", 0.5273, 0.8833, 0.6228], ["O", 0.0691, 0.2504, 0.751], ["Sr", 0.0244, 0.4486, 0.9428], ["Hf", 0.9226, 0.7201, 0.8019], ["Sr", 0.716, 0.1849, 0.5269], ["O", 0.8999, 0.3677, 0.9019], ["O", 0.2159, 0.8611, 0.6286], ["Sr", 0.8037, 0.4823, 0.6774], ["O", 0.0542, 0.4789, 0.4755], ["O", 0.9191, 0.899, 0.6803], ["O", 0.002, 0.8928, 0.5958], ["O", 0.8679, 0.3103, 0.7506], ["Hf", 0.2493, 0.0133, 0.8941], ["O", 0.3147, 0.3057, 0.4609], ["O", 0.6375, 0.1619, 0.9774], ["O", 0.3777, 0.9093, 0.5661]]}, "definitions": "The barrier for holes is the channel's valence edge less the insulator's, and that for electrons is the insulator's conduction edge less the channel's. By our own rule, the glass's valence edge passes over one filled level for every 20 anions, which in oxides usually puts it 0.2 to 0.7 eV under the highest, and with nitrogen can put it further. Its conduction edge passes over up to as many empty levels that are spread over fewer than ten atoms.", "notes_on_the_results": {"caveats": ["The channel has next to no gap in this calculation, and any that the real one has would lower the barrier for electrons."]}, "run_times": ["r²SCAN and HSE06 on the channel's crystal in our DFT code (8 atoms): 296 s on 16 vCPUs (Intel Xeon).", "melt, quench and vibrations of the glass with PET-MAD, 6 runs (99 atoms): 1,727 to 2,499 s each on 4 vCPUs (AMD EPYC).", "r²SCAN relaxation of the glass in our DFT code, 6 runs (99 atoms): 224 to 1,028 s each on 16 vCPUs (AMD EPYC, Intel Xeon).", "levels of the glass in our DFT code, once with HSE06 and twice with dielectric-dependent PBE0, 6 runs (99 atoms): 492 to 1,170 s each on 16 vCPUs (AMD EPYC, Intel Xeon).", "melt and quench of the insulator on the channel with PET-MAD, 10 runs (261 atoms): 684 to 2,355 s each on 16 vCPUs (AMD EPYC, Intel Xeon).", "r²SCAN relaxation of the stack in our DFT code, 10 runs (261 atoms): 625 to 1,396 s each on 16 vCPUs (AMD EPYC, Intel Xeon)."]}